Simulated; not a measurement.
{"formula": "CuPN2", "space_group": "I-42d", "property": "Pockels effect", "method": {"name": "r²SCAN perturbation theory for χ⁽²⁾, the Raman tensors, the Born charges and the vibrations at Γ, in a clamped cell at 0 K and at low optical frequency", "program": "The DFT code, with our own scripts for combining those by Veithen, Gonze and Ghosez's formula", "known_error": "In our tests on ten bulk crystals with gaps over 1.5 eV in r²SCAN, a main entry was typically 16% from the measured one and 0.6 to 1.3 times it, but three or four times off against films of AlN and GaN, and other entries were rougher."}, "notes": ["r is in Voigt's notation, with x, y and z along a, b and c. Symmetry gives the entries that aren't listed, and all change sign in the inverted crystal.", "Each largest value is over all polarisations of the light and directions of the field. The field's sense, which isn't given, is the one that makes r positive, and its parts' signs follow that.", "A field E changes the refractive index n by −n³rE/2.", "Where copper's 3d shell is filled, it lies too high in r²SCAN, which tends to make the gap far too narrow, so the electrons' response may be several times too large.", "The remaining notes are on the crystal's structure and ground state.", "The gap in r²SCAN is typically 20 to 30% too narrow, by our tests."], "structure": {"cell": {"a": 4.461, "c": 7.692}, "sites": [["Cu", "4a", 0, 0, 0], ["P", "4b", 0, 0, 0.5], ["N", "8d", 0.3341, 0.25, 0.125]], "relaxed_in": "r²SCAN", "starting_structure": "a calculated one from the Materials Project"}, "values": {"largest_r_pm_per_V": 1.54, "largest_n3r_pm_per_V": 23.1, "largest_n3r_over_the_permittivity_along_the_field_pm_per_V": 2.24, "of_the_largest_r": {"light_polarised": "at θ = 51° from z and φ = 45° from x", "field": "at θ = 63° from z and φ = 45° from x", "electrons_part_pm_per_V": 0.7, "ions_part_pm_per_V": 0.85, "clamped_permittivity_along_the_field": 10.3, "vibrations_that_give_most": [{"frequency_cm-1": 515, "part_pm_per_V": 0.43, "kinetic_energy": "64% on P and 35% on N"}, {"frequency_cm-1": 410, "part_pm_per_V": 0.26, "kinetic_energy": "93% on N"}, {"frequency_cm-1": 521, "part_pm_per_V": 0.18, "kinetic_energy": "76% on N and 24% on P"}]}, "r_pm_per_V": {"r41": -1.41, "r63": -1.16}, "electrons_parts_pm_per_V": {"r41": -0.61, "r63": -0.6}, "ions_parts_pm_per_V": {"r41": -0.79, "r63": -0.56}, "refractive_indices_for_light_polarised": {"across c": 2.474, "along c": 2.445}}, "ground_state": {"method": "r²SCAN", "program": "dft", "energy_above_hull_meV_per_atom": 16, "magnetic_order": "none"}, "notes_on_the_results": {"notes": ["The electrons' response keeps r²SCAN's own gap, which is about 2.2 eV on its k-mesh, though a mesh can miss the band edges. The cell is clamped, as above its acoustic resonances, so the part that a piezoelectric strain adds is left out.", "The product n³r is largest for about the same light and field as r.", "The ratio of n³r to the clamped permittivity along the field is largest for about the same light and field as r."]}, "run_times": {"this_property": ["r²SCAN DFPT Raman tensors and χ⁽²⁾ with their ground state (8 atoms, 5×5×5 k-mesh, 6×6×6 k-mesh for the field's response in a reduced basis): 4.5 min on 16 vCPUs (AMD EPYC).", "r²SCAN DFPT Γ-point phonons, permittivity and Born charges with their ground state (8 atoms, 200 k-points, 640-point k-mesh for the field's response in a reduced basis): 3.5 min on 16 vCPUs (Intel Xeon).", "Together these used 2.2 vCPU-hours."]}}